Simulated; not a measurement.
{"formula": "CdCrF6", "space_group": "R-3", "property": "electronic permittivity and Born charges", "method": {"name": "HSE06 perturbation theory, with the ions held, on the structure from r²SCAN+U (U = 1 eV on Cr), in its magnetic order", "program": "dft", "known_error": "In our tests of HSE06 on 15 magnetic insulators, beside four in which it gave no value or didn't finish, the electronic permittivity was typically 6% from the measured one, and no crystal's mean error was much over 10%, except in two compounds of Eu, whose values were 20 and 51% too high."}, "notes": ["The indices and the reflectance, at normal incidence, hold well below the gap and above the vibrations, and the polarisability is by Clausius and Mossotti's relation. A single permittivity is a mean over directions, and the single index and the reflectance follow from the mean electronic permittivity. The principal indices are listed lowest first, and the birefringence is their spread.", "Tensors have x along a and y in the plane of a and b, and a Born tensor is that of the atom at its site's listed position, with a row for each direction of the field.", "The structure's stability wasn't tested in HSE06.", "The remaining notes are on the crystal's structure and ground state.", "In our tests on five chlorides and bromides, the gap in r²SCAN with a U was up to 1.5 eV too narrow. We have tested no fluoride, whose gap may be several eV too narrow.", "r²SCAN+U can choose the wrong magnetic order, or give one to a crystal that really has none."], "caution": "Some of these results are doubtful; see the notes after them.", "values": {"electronic_permittivity": 2.54, "refractive_index": 1.6, "principal_refractive_indices": [1.588, 1.588, 1.61], "birefringence": 0.023, "reflectance_below_the_gap": 0.053, "electronic_polarisability_Å3_per_formula_unit": 8.64, "electronic_permittivity_tensor": [[2.52, 0, 0], [0, 2.52, 0], [0, 0, 2.59]], "born_charges_e": [{"site": "Cd", "mean": 2.69, "tensor": [[2.61, 0.36, 0], [-0.36, 2.61, 0], [0, 0, 2.87]]}, {"site": "Cr", "mean": 4.31, "tensor": [[4.25, -0.44, 0], [0.44, 4.25, 0], [0, 0, 4.42]]}, {"site": "F", "mean": -1.17, "tensor": [[-1.12, 0.53, -0.58], [0.5, -1.17, 0.58], [-0.58, 0.58, -1.21]]}]}, "structure": {"cell": {"a": 5.117, "c": 14.096}, "sites": [["Cd", "3a", 0, 0, 0], ["Cr", "3b", 0, 0, 0.5], ["F", "18f", -0.0015, 0.2898, 0.4247]], "relaxed_in": "r²SCAN+U (U = 1 eV on Cr)", "starting_structure": "a measured one from the Crystallography Open Database"}, "ground_state": {"method": "r²SCAN+U", "program": "dft", "energy_above_hull_meV_per_atom": 0, "magnetic_order": "ferromagnetic", "kind_of_order_is_decided_in_this_method": false}, "notes_on_the_results": {"notes": ["Where the gap without exact exchange is narrow or closed, as it is here, HSE06's electronic permittivity can be far off.", "The remaining notes are on the crystal's structure and ground state.", "The magnetic order is undecided, since the lowest states are too close to rank with confidence.", "The gap depends on the order: in r²SCAN+U and on the same k-points, another state, with opposed spins and no net moment, has a gap that is 0.11 eV wider."]}, "run_times": {"this_property": ["HSE06 single point (8 atoms, 98 k-points, spin-polarised): 71 s on 16 vCPUs (AMD EPYC).", "HSE06 DFPT permittivity and Born charges with their ground state (8 atoms, 98 k-points, further k-points of its own for the field's response, spin-polarised): 82 s on 32 vCPUs (AMD EPYC).", "Together these used 63 vCPU-minutes."]}}